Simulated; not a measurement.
{"series": "P in the voids of amorphous equal alloys of Zr", "what_changes": "the other metal", "about": "These values are gathered from the members' own records, and the series may have further members that aren't given here. A pair of members is compared in the methods that have both. The methods disagree on it if two put it in opposite orders, each by more than any stated margin, and it's otherwise too close to tell if one is within that margin. Signs are counted likewise. A percentage is null where the mean size is within the margin. Agreement between methods doesn't show that they're right.", "quantities": [{"quantity": "the mean solution energy of an extra atom that was put into a void, against its element, in eV", "methods_and_checks": ["Plane-wave PAW DFT, on paths that a learned potential proposed, in cells of 100 to 120 atoms that learned potentials quenched. The other methods are single points on them, and PBEsol's and RPBE's are scaled to their own volumes. This missed its check. In 16 scored cases in glasses of metals alone, the main method's mean barrier was on average 48% from the measured activation energy of diffusion (Hahn et al., 1987; Dörner and Mehrer, 1991; Sharma et al., 1994; Faupel et al., 2003; Rigoni et al., 2024), and too low in all, where our mark was 20%. So these single hops' barriers and rates shouldn't be taken for those of long-range diffusion. Changes between guests in one glass were off by a mean of 0.18 eV, or 65% of their measured size, and 8 of the 8 over 0.3 eV had the right sign. Ag's mean barrier in CuZr was 32% over a doubtful measurement that we had set aside beforehand. No solution energy was checked. Sites differ, so in nitrides and carbides a case's mean solution energy has a standard error of about 0.24 eV (34% of its typical size), and its mean barrier one of 0.23 eV (18%). In other hosts those are 0.16 eV (26%) and 0.18 eV (16%)."], "members": [{"member": "amorphous Co₅₀Zr₅₀"}, {"member": "amorphous Ni₅₀Zr₅₀", "r²SCAN": -2.44, "PBEsol": -2.4, "RPBE": -2.12}, {"member": "amorphous Cu₅₀Zr₅₀", "note": "Its record has doubts on 1 of 6 places.", "r²SCAN": -2.49, "PBEsol": -2.45, "RPBE": -2.22}, {"member": "amorphous Ru₅₀Zr₅₀", "r²SCAN": -2.02, "PBEsol": -2.05, "RPBE": -1.76}]}, {"quantity": "the mean barrier of the lowest single hop that was found from where it came to rest, in eV", "methods_and_checks": ["Plane-wave PAW DFT, on paths that a learned potential proposed, in cells of 100 to 120 atoms that learned potentials quenched. The other methods are single points on them, and PBEsol's and RPBE's are scaled to their own volumes. This missed its check. In 16 scored cases in glasses of metals alone, the main method's mean barrier was on average 48% from the measured activation energy of diffusion (Hahn et al., 1987; Dörner and Mehrer, 1991; Sharma et al., 1994; Faupel et al., 2003; Rigoni et al., 2024), and too low in all, where our mark was 20%. So these single hops' barriers and rates shouldn't be taken for those of long-range diffusion. Changes between guests in one glass were off by a mean of 0.18 eV, or 65% of their measured size, and 8 of the 8 over 0.3 eV had the right sign. Ag's mean barrier in CuZr was 32% over a doubtful measurement that we had set aside beforehand. No solution energy was checked. Sites differ, so in nitrides and carbides a case's mean solution energy has a standard error of about 0.24 eV (34% of its typical size), and its mean barrier one of 0.23 eV (18%). In other hosts those are 0.16 eV (26%) and 0.18 eV (16%)."], "members": [{"member": "amorphous Co₅₀Zr₅₀"}, {"member": "amorphous Ni₅₀Zr₅₀", "r²SCAN": 0.9, "PBEsol": 0.91, "RPBE": 0.83}, {"member": "amorphous Cu₅₀Zr₅₀", "note": "Its record has doubts on 1 of 6 places.", "PBEsol": 0.99, "RPBE": 0.96}, {"member": "amorphous Ru₅₀Zr₅₀", "r²SCAN": 0.75, "PBEsol": 0.75, "RPBE": 0.67}]}, {"quantity": "the mean energy at that hop's top, against the guest's element, in eV", "methods_and_checks": ["Plane-wave PAW DFT, on paths that a learned potential proposed, in cells of 100 to 120 atoms that learned potentials quenched. The other methods are single points on them, and PBEsol's and RPBE's are scaled to their own volumes. This missed its check. In 16 scored cases in glasses of metals alone, the main method's mean barrier was on average 48% from the measured activation energy of diffusion (Hahn et al., 1987; Dörner and Mehrer, 1991; Sharma et al., 1994; Faupel et al., 2003; Rigoni et al., 2024), and too low in all, where our mark was 20%. So these single hops' barriers and rates shouldn't be taken for those of long-range diffusion. Changes between guests in one glass were off by a mean of 0.18 eV, or 65% of their measured size, and 8 of the 8 over 0.3 eV had the right sign. Ag's mean barrier in CuZr was 32% over a doubtful measurement that we had set aside beforehand. No solution energy was checked. Sites differ, so in nitrides and carbides a case's mean solution energy has a standard error of about 0.24 eV (34% of its typical size), and its mean barrier one of 0.23 eV (18%). In other hosts those are 0.16 eV (26%) and 0.18 eV (16%)."], "members": [{"member": "amorphous Co₅₀Zr₅₀"}, {"member": "amorphous Ni₅₀Zr₅₀", "r²SCAN": -1.54, "PBEsol": -1.5, "RPBE": -1.29}, {"member": "amorphous Cu₅₀Zr₅₀", "note": "Its record has doubts on 1 of 6 places.", "r²SCAN": -1.49, "PBEsol": -1.46, "RPBE": -1.26}, {"member": "amorphous Ru₅₀Zr₅₀", "r²SCAN": -1.27, "PBEsol": -1.3, "RPBE": -1.09}]}]}